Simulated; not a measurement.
{"formula": "YbFe2O4", "space_group": "R-3m", "property": "relaxed structure and ground state", "method": {"name": "optB88-vdW", "program": "VASP 6.6.1", "in_general": "The crystal is relaxed with density functional theory in VASP, a plane-wave PAW code, using optB88-vdW, a nonlocal van der Waals functional, with spin. DFT starts from a learned potential's guess (PET-MAD or PET-OMat) where that lies near the starting structure, and from the starting structure too where the guess goes far. A few collinear magnetic orders are tried wherever a moment survives, and the relaxation keeps the starting symmetry unless such an order lowers it. All this is at 0 K, for perfectly ordered crystals, without zero-point energy, spin–orbit coupling or a Hubbard U. VASP gives the energies, forces and stresses, and our own optimiser moves the atoms and the cell, with the stress corrected for the finite cutoff.", "caveats": ["This functional's exchange is a GGA's, which makes a magnetic insulator's gap far too narrow, or closes it. In our test rev-vdW-DF2 gave NiCl₂ 1.0 eV, where HSE06 gave 4.2.", "The ground state's runs didn't search the filling of the open d or f shell, so a state of lower energy, perhaps with a gap, may have been missed."]}, "notes": ["Yb's 4f electrons are in the valence. Functionals often place such levels poorly, and we haven't tested optB88-vdW on them.", "This functional's exchange is a GGA's, which makes a magnetic insulator's gap far too narrow, or closes it. In our test rev-vdW-DF2 gave NiCl₂ 1.0 eV, where HSE06 gave 4.2."], "structure": {"cell": {"a": 3.439, "c": 25.273}, "sites": [["Yb", "3a", 0, 0, 0], ["Fe", "6c", 0, 0, 0.2146], ["O", "6c", 0, 0, 0.1294], ["O", "6c", 0, 0, 0.2893]], "relaxed_in": "optB88-vdW", "starting_structure": "a measured one from the Crystallography Open Database", "before_relaxation": {"space_group": "R-3m", "cell": {"a": 3.455, "c": 25.054}, "sites": [["Yb", "3a", 0, 0, 0], ["Fe", "6c", 0, 0, 0.215], ["O", "6c", 0, 0, 0.1292], ["O", "6c", 0, 0, 0.2925]]}}, "values": {"volume_Å3_per_atom": 12.33, "density_g_per_cm3": 6.71, "formation_energy_eV_per_atom": -2.084, "band_gap_eV": 0.0, "magnetic_order": "antiferromagnetic", "net_spin_moment_μB_per_formula_unit": 0.0, "largest_atomic_spin_moment_μB": 3.3}, "measured": ["Measured at an unlisted temperature: a = 3.455 Å and c = 25.054 Å (Kato et al., Zeitschrift für Kristallographie, 1975; COD 9008251). The relaxed volume is 0.1% smaller. In the measured cell, the relaxed fractional coordinates put every atom within 0.08 Å of its measured place."], "notes_on_the_results": {"notes": ["Relaxed YbFe₂O₄: space group R-3m, 7 atoms in the primitive cell, 12.33 Å³ per atom, 6.71 g/cm³", "Neighbours: Yb has 6 O at 2.28 Å [YbO₆ octahedron, angles 82 to 98°]. Fe has 5 O (1 at 1.89, 3 at 2.00 and 1 at 2.15 Å) [FeO₅ trigonal bipyramid]. O1 has 4 Fe (3 at 2.00 and 1 at 2.15 Å). O2 has 1 Fe at 1.89 Å and 3 Yb at 2.28 Å. The shortest Fe–Fe distance is 3.13 Å, Yb–Yb 3.44 Å and Yb–Fe 3.60 Å.", "Formation energy: −2.084 eV per atom, from fcc Yb (space group Fm-3m), ferromagnetic bcc Fe (space group Im-3m) and O₂ molecules.", "Magnetism: antiferromagnetic, with no net moment. Spins are opposed in 1/3 of the Fe–Fe pairs at 3.13 Å and in 2/3 at 3.44 Å. The spins form (101) layers 1.3 to 1.7 Å apart, two up and two down. The moments within atomic spheres, whose radii are about 0.4 of each atom's shortest bond and so grow with it, are Yb ±0.49, Fe ±3.30, O1 ±0.11, O2 ±0.17 μB.", "This is the lowest state found from 17 collinear starts. On the structure relaxed from parallel spins, rougher runs with fewer k-points give the states these energies in meV per Fe, by the share of pairs that are opposed: this order (1/3 of Fe–Fe at 3.11 Å, 2/3 at 6.27 Å, 2/3 of Yb–Yb at 3.47 Å and 1/3 of Fe–Yb at 3.58 Å), −141; 1/3 of Fe–Fe at 3.11 Å, 1/3 at 6.27 Å, 2/3 of Yb–Yb at 3.47 Å and half of Fe–Yb at 3.58 Å, −140; 2/3 of Fe–Fe at 3.11 Å, 1/3 at 6.27 Å, 2/3 of Yb–Yb at 3.47 Å and half of Fe–Yb at 3.58 Å, −134; all of Fe–Fe at 3.11 Å, none at 6.27 Å, none of Yb–Yb at 3.47 Å and all of Fe–Yb at 3.58 Å, −17.6; parallel, 0. With each relaxed and with the full k-points, this state lies 157 meV per Fe below parallel spins. The list leaves out further states, from −130 up.", "This order strains the crystal by up to 0.5% and shifts atoms by up to 0.05 Å, which is averaged out in the structure above. Before that averaging, Fe has 5 O at 1.89 to 2.15 Å.", "Band gap (optB88-vdW): none, so it is a metal. The density of states at the Fermi level, averaged over about 0.1 eV, is 1.25 per eV per atom."]}, "run_times": {"this_calculation": ["VASP, optB88-vdW single point, 23 runs: from 2.1 min (7 atoms, 200 k-points, spin-polarised, light settings) to 4.8 h (14 atoms, 392 k-points, spin-polarised) on 16 vCPUs, summing to 19 h.", "The learned potential PET-OMat, finite-difference Hessian to precondition DFT's relaxation, 4 runs: from 9 s (14 atoms) to 12 s (7 atoms) on 4 vCPUs, summing to 40 s.", "VASP, optB88-vdW relaxation, 2 runs (spin-polarised): 1.7 h (7 atoms, 338 k-points, 17 steps) and 2.9 h (14 atoms, 135 k-points, 5 steps) on 16 vCPUs (AMD EPYC).", "VASP, optB88-vdW relaxation, with its SCF unconverged, 5 runs (14 atoms, 135 k-points, spin-polarised): 76 min to 5.0 h each on 16 vCPUs, summing to 11 h.", "VASP, check of an input that wasn't run, unfinished, 4 runs: 1 to 3 s each on 16 vCPUs, summing to 8 s.", "VASP, optB88-vdW single point, with its SCF unconverged, 2 runs (14 atoms, 392 k-points, spin-polarised): 4.8 to 5.2 h each on 16 vCPUs.", "VASP, optB88-vdW single point with band energies (14 atoms, 392 k-points, bands at 218 k-points, spin-polarised): 3.7 h on 16 vCPUs (Intel Xeon).", "Together these used 777 vCPU-hours."]}}